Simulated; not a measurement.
{"material": "amorphous Al₀.₈Nb₀.₂O₁.₇ on 4H-SiC", "family": "amorphous insulators on GaN and silicon carbide", "design": {"channel": "4H-SiC", "host": "Al", "guest": "Nb", "share": 0.2, "nitrogen": 0}, "what": "one periodic stack of amorphous Al₀.₈Nb₀.₂O₁.₇ and 4H-SiC(0001), with two interfaces", "formula": "Al32Nb8C120H24O80Si120", "method": "Quenched from the melt with the learned potential PET-MAD, and partly relaxed in r²SCAN with the channel's inner planes held. The barriers use this stack's line-up, HSE06 edges for the channel, and dielectric-dependent PBE0 edges for the vibrating glass. The channel is two mirrored halves, whose backs are capped with hydrogen and face each other across a gap.", "check_against_measurements": {"summary": "Barriers for holes were compared with 18 photoemission values from three groups, mostly of simple oxides on GaN. A change of insulator within one group's values was 0.63 eV off, against 1.03 eV for predicting no change, but among the metal oxides alone it was hardly better than predicting no change. Barriers for electrons failed the same check (1.6 eV off, no better than no change), and oxynitrides, the interface's own dipole and the other properties are unchecked.", "properties": {"barrier for holes": {"bar": "missed, with an error in a change of 0.63 eV, where 0.5 was allowed and predicting no change gives 1.03", "least_change_taken_as_resolved": "0.65 eV"}}, "failed": {"barrier for electrons": "an error in a change of 1.63 eV, against a bar of 0.50 and 1.60 for predicting no change"}}, "known_limit": "Against 12 measured cases on GaN and SiC, ten of this method's conduction edges were within about 0.8 eV, as often high as low. MgO's was about 3 eV too low, and that of an oxide of Al and Ti 1.5 eV too high. So a change in the barrier for electrons between insulators was no better than predicting none.", "caveats": ["By our own rule, a cell is partly crystallised if its cations' strongest Bragg peak is over half a perfect crystal's. Glassy ones have 0.15 to 0.4 of it, and some lie between.", "The hybrid's gaps of these glasses can miss those of real films by about 2 eV either way. Silica's is 9.9 eV against a measured 8.9 (Afanas'ev and Stesmans, 2000), and MgO's barriers on GaN are 2.3 eV for holes and 0.1 for electrons, against a measured 1.2 and 2.8 (Supardan and colleagues, 2019)."], "against_photoemission": "This very pair wasn't compared. In the check's Al₂O₃ on 4H-SiC, the insulator's conduction edge over the channel's valence edge is 0.82 eV below one group's measured value, and the barrier for holes is 0.71 eV above one group's measured value. This design may miss by another amount.", "quench_ps": 13.8, "partly_crystallised": false, "strongest_bragg_peak_of_the_cations": 0.349, "barriers_ev": {"electrons": 0.937, "holes": 2.6}, "r2scan_gap_at_one_k_point_ev": 2.173, "largest_force_left_ev_angstrom": 0.102, "structure_from_learned_potential": {"lattice_angstrom": [[9.228, 5.328, 0.0], [-9.228, 5.328, 0.0], [0.0, 0.0, 44.44]], "sites_fractional": [["Si", 0.0042, 0.5061, 0.617], ["Si", 0.1679, 0.8378, 0.6166], ["Si", 0.0053, 0.0046, 0.6175], ["Si", 0.167, 0.3361, 0.6142], ["Si", 0.3353, 0.6731, 0.6147], ["Si", 0.3348, 0.1769, 0.6173], ["Si", 0.5071, 0.5064, 0.616], ["Si", 0.6684, 0.8356, 0.617], ["Si", 0.5093, 0.0036, 0.6178], ["Si", 0.6603, 0.3331, 0.6163], ["Si", 0.8359, 0.6759, 0.6186], ["Si", 0.8395, 0.1787, 0.6162], ["C", 0.1674, 0.6715, 0.6019], ["C", 0.3392, 0.0065, 0.6052], ["C", 0.1675, 0.1691, 0.6016], ["C", 0.3367, 0.5045, 0.6029], ["C", 0.5041, 0.838, 0.6019], ["C", 0.4998, 0.3377, 0.6014], ["C", 0.6711, 0.6727, 0.602], ["C", 0.8368, 0.0061, 0.6046], ["C", 0.6693, 0.1705, 0.6022], ["C", 0.8334, 0.5038, 0.6051], ["C", 0.0022, 0.8378, 0.6027], ["C", 0.003, 0.341, 0.6012], ["Si", 0.1663, 0.6673, 0.5597], ["Si", 0.3347, 0.0014, 0.5609], ["Si", 0.1666, 0.1664, 0.5596], ["Si", 0.3342, 0.5007, 0.5599], ["Si", 0.501, 0.8345, 0.5597], ["Si", 0.4997, 0.3338, 0.5596], ["Si", 0.6677, 0.6677, 0.56], ["Si", 0.834, 0.0009, 0.5607], ["Si", 0.6667, 0.1669, 0.5599], ["Si", 0.8332, 0.5009, 0.5609], ["Si", 1.0, 0.8339, 0.5602], ["Si", 0.0, 0.3346, 0.5594], ["C", 0.1667, 0.5, 0.546], ["C", 0.3333, 0.8333, 0.546], ["C", 0.1667, 1.0, 0.546], ["C", 0.3333, 0.3333, 0.546], ["C", 0.5, 0.6667, 0.546], ["C", 0.5, 0.1667, 0.546], ["C", 0.6667, 0.5, 0.546], ["C", 0.8333, 0.8333, 0.546], ["C", 0.6667, 1.0, 0.546], ["C", 0.8333, 0.3333, 0.546], ["C", 0.0, 0.6667, 0.546], ["C", 0.0, 0.1667, 0.546], ["Si", 0.1667, 0.5, 0.5033], ["Si", 0.3333, 0.8333, 0.5033], ["Si", 0.1667, 1.0, 0.5033], ["Si", 0.3333, 0.3333, 0.5033], ["Si", 0.5, 0.6667, 0.5033], ["Si", 0.5, 0.1667, 0.5033], ["Si", 0.6667, 0.5, 0.5033], ["Si", 0.8333, 0.8333, 0.5033], ["Si", 0.6667, 1.0, 0.5033], ["Si", 0.8333, 0.3333, 0.5033], ["Si", 0.0, 0.6667, 0.5033], ["Si", 0.0, 0.1667, 0.5033], ["C", 0.1667, 0.6667, 0.4891], ["C", 0.3333, 0.0, 0.4891], ["C", 0.1667, 0.1667, 0.4891], ["C", 0.3333, 0.5, 0.4891], ["C", 0.5, 0.8333, 0.4891], ["C", 0.5, 0.3333, 0.4891], ["C", 0.6667, 0.6667, 0.4891], ["C", 0.8333, 0.0, 0.4891], ["C", 0.6667, 0.1667, 0.4891], ["C", 0.8333, 0.5, 0.4891], ["C", 0.0, 0.8333, 0.4891], ["C", 0.0, 0.3333, 0.4891], ["Si", 0.1667, 0.6667, 0.4467], ["Si", 0.3333, 0.0, 0.4467], ["Si", 0.1667, 0.1667, 0.4467], ["Si", 0.3333, 0.5, 0.4467], ["Si", 0.5, 0.8333, 0.4467], ["Si", 0.5, 0.3333, 0.4467], ["Si", 0.6667, 0.6667, 0.4467], ["Si", 0.8333, 0.0, 0.4467], ["Si", 0.6667, 0.1667, 0.4467], ["Si", 0.8333, 0.5, 0.4467], ["Si", 0.0, 0.8333, 0.4467], ["Si", 0.0, 0.3333, 0.4467], ["C", 1.0, 0.5, 0.4326], ["C", 0.1667, 0.8333, 0.4326], ["C", 0.0, 0.0, 0.4326], ["C", 0.1667, 0.3333, 0.4326], ["C", 0.3333, 0.6667, 0.4326], ["C", 0.3333, 0.1667, 0.4326], ["C", 0.5, 0.5, 0.4326], ["C", 0.6667, 0.8333, 0.4326], ["C", 0.5, 1.0, 0.4326], ["C", 0.6667, 0.3333, 0.4326], ["C", 0.8333, 0.6667, 0.4326], ["C", 0.8333, 0.1667, 0.4326], ["Si", 1.0, 0.5, 0.39], ["Si", 0.1667, 0.8333, 0.39], ["Si", 0.0, 0.0, 0.39], ["Si", 0.1667, 0.3333, 0.39], ["Si", 0.3333, 0.6667, 0.39], ["Si", 0.3333, 0.1667, 0.39], ["Si", 0.5, 0.5, 0.39], ["Si", 0.6667, 0.8333, 0.39], ["Si", 0.5, 1.0, 0.39], ["Si", 0.6667, 0.3333, 0.39], ["Si", 0.8333, 0.6667, 0.39], ["Si", 0.8333, 0.1667, 0.39], ["C", 0.1667, 0.6667, 0.3758], ["C", 0.3333, 0.0, 0.3758], ["C", 0.1667, 0.1667, 0.3758], ["C", 0.3333, 0.5, 0.3758], ["C", 0.5, 0.8333, 0.3758], ["C", 0.5, 0.3333, 0.3758], ["C", 0.6667, 0.6667, 0.3758], ["C", 0.8333, 0.0, 0.3758], ["C", 0.6667, 0.1667, 0.3758], ["C", 0.8333, 0.5, 0.3758], ["C", 0.0, 0.8333, 0.3758], ["C", 0.0, 0.3333, 0.3758], ["H", 0.1667, 0.6667, 0.3518], ["H", 0.3333, 0.0, 0.3518], ["H", 0.1667, 0.1667, 0.3518], ["H", 0.3333, 0.5, 0.3518], ["H", 0.5, 0.8333, 0.3518], ["H", 0.5, 0.3333, 0.3518], ["H", 0.6667, 0.6667, 0.3518], ["H", 0.8333, 0.0, 0.3518], ["H", 0.6667, 0.1667, 0.3518], ["H", 0.8333, 0.5, 0.3518], ["H", 0.0, 0.8333, 0.3518], ["H", 0.0, 0.3333, 0.3518], ["Si", 0.9971, 0.4957, 0.0002], ["Si", 0.1673, 0.8403, 0.998], ["Si", 0.0053, 0.003, 0.9992], ["Si", 0.1671, 0.3332, 0.0013], ["Si", 0.3339, 0.6692, 0.0008], ["Si", 0.3328, 0.1684, 0.0009], ["Si", 0.4982, 0.5004, 0.001], ["Si", 0.6634, 0.8322, 0.9997], ["Si", 0.4978, 0.0026, 0.9986], ["Si", 0.6641, 0.3295, 0.9993], ["Si", 0.839, 0.6685, 0.9981], ["Si", 0.8343, 0.1683, 0.9992], ["C", 0.1646, 0.669, 0.0124], ["C", 0.3324, 0.0019, 0.0141], ["C", 0.1675, 0.1674, 0.0153], ["C", 0.3325, 0.5015, 0.015], ["C", 0.4997, 0.8365, 0.0142], ["C", 0.4998, 0.3341, 0.014], ["C", 0.6689, 0.6668, 0.013], ["C", 0.8345, 0.0003, 0.0122], ["C", 0.6676, 0.1658, 0.0139], ["C", 0.8312, 0.4987, 0.0136], ["C", 0.0006, 0.8355, 0.0137], ["C", 0.0001, 0.3326, 0.0146], ["Si", 0.1661, 0.6675, 0.0559], ["Si", 0.3329, 0.0, 0.0564], ["Si", 0.1668, 0.1663, 0.0571], ["Si", 0.3331, 0.5002, 0.0571], ["Si", 0.5001, 0.8344, 0.0565], ["Si", 0.5001, 0.3333, 0.0566], ["Si", 0.6676, 0.6667, 0.0561], ["Si", 0.8335, 0.0001, 0.0559], ["Si", 0.667, 0.1664, 0.0563], ["Si", 0.8326, 0.4997, 0.0562], ["Si", 0.0002, 0.8338, 0.0562], ["Si", 0.9997, 0.3332, 0.0568], ["C", 0.1667, 0.5, 0.0707], ["C", 0.3333, 0.8333, 0.0707], ["C", 0.1667, 1.0, 0.0707], ["C", 0.3333, 0.3333, 0.0707], ["C", 0.5, 0.6667, 0.0707], ["C", 0.5, 0.1667, 0.0707], ["C", 0.6667, 0.5, 0.0707], ["C", 0.8333, 0.8333, 0.0707], ["C", 0.6667, 1.0, 0.0707], ["C", 0.8333, 0.3333, 0.0707], ["C", 0.0, 0.6667, 0.0707], ["C", 0.0, 0.1667, 0.0707], ["Si", 0.1667, 0.5, 0.1133], ["Si", 0.3333, 0.8333, 0.1133], ["Si", 0.1667, 1.0, 0.1133], ["Si", 0.3333, 0.3333, 0.1133], ["Si", 0.5, 0.6667, 0.1133], ["Si", 0.5, 0.1667, 0.1133], ["Si", 0.6667, 0.5, 0.1133], ["Si", 0.8333, 0.8333, 0.1133], ["Si", 0.6667, 1.0, 0.1133], ["Si", 0.8333, 0.3333, 0.1133], ["Si", 0.0, 0.6667, 0.1133], ["Si", 0.0, 0.1667, 0.1133], ["C", 0.1667, 0.6667, 0.1275], ["C", 0.3333, 0.0, 0.1275], ["C", 0.1667, 0.1667, 0.1275], ["C", 0.3333, 0.5, 0.1275], ["C", 0.5, 0.8333, 0.1275], ["C", 0.5, 0.3333, 0.1275], ["C", 0.6667, 0.6667, 0.1275], ["C", 0.8333, 0.0, 0.1275], ["C", 0.6667, 0.1667, 0.1275], ["C", 0.8333, 0.5, 0.1275], ["C", 0.0, 0.8333, 0.1275], ["C", 0.0, 0.3333, 0.1275], ["Si", 0.1667, 0.6667, 0.17], ["Si", 0.3333, 0.0, 0.17], ["Si", 0.1667, 0.1667, 0.17], ["Si", 0.3333, 0.5, 0.17], ["Si", 0.5, 0.8333, 0.17], ["Si", 0.5, 0.3333, 0.17], ["Si", 0.6667, 0.6667, 0.17], ["Si", 0.8333, 0.0, 0.17], ["Si", 0.6667, 0.1667, 0.17], ["Si", 0.8333, 0.5, 0.17], ["Si", 0.0, 0.8333, 0.17], ["Si", 0.0, 0.3333, 0.17], ["C", 1.0, 0.5, 0.184], ["C", 0.1667, 0.8333, 0.184], ["C", 0.0, 0.0, 0.184], ["C", 0.1667, 0.3333, 0.184], ["C", 0.3333, 0.6667, 0.184], ["C", 0.3333, 0.1667, 0.184], ["C", 0.5, 0.5, 0.184], ["C", 0.6667, 0.8333, 0.184], ["C", 0.5, 1.0, 0.184], ["C", 0.6667, 0.3333, 0.184], ["C", 0.8333, 0.6667, 0.184], ["C", 0.8333, 0.1667, 0.184], ["Si", 1.0, 0.5, 0.2266], ["Si", 0.1667, 0.8333, 0.2266], ["Si", 0.0, 0.0, 0.2266], ["Si", 0.1667, 0.3333, 0.2266], ["Si", 0.3333, 0.6667, 0.2266], ["Si", 0.3333, 0.1667, 0.2266], ["Si", 0.5, 0.5, 0.2266], ["Si", 0.6667, 0.8333, 0.2266], ["Si", 0.5, 1.0, 0.2266], ["Si", 0.6667, 0.3333, 0.2266], ["Si", 0.8333, 0.6667, 0.2266], ["Si", 0.8333, 0.1667, 0.2266], ["C", 0.1667, 0.6667, 0.2408], ["C", 0.3333, 0.0, 0.2408], ["C", 0.1667, 0.1667, 0.2408], ["C", 0.3333, 0.5, 0.2408], ["C", 0.5, 0.8333, 0.2408], ["C", 0.5, 0.3333, 0.2408], ["C", 0.6667, 0.6667, 0.2408], ["C", 0.8333, 0.0, 0.2408], ["C", 0.6667, 0.1667, 0.2408], ["C", 0.8333, 0.5, 0.2408], ["C", 0.0, 0.8333, 0.2408], ["C", 0.0, 0.3333, 0.2408], ["H", 0.1667, 0.6667, 0.2649], ["H", 0.3333, 0.0, 0.2649], ["H", 0.1667, 0.1667, 0.2649], ["H", 0.3333, 0.5, 0.2649], ["H", 0.5, 0.8333, 0.2649], ["H", 0.5, 0.3333, 0.2649], ["H", 0.6667, 0.6667, 0.2649], ["H", 0.8333, 0.0, 0.2649], ["H", 0.6667, 0.1667, 0.2649], ["H", 0.8333, 0.5, 0.2649], ["H", 0.0, 0.8333, 0.2649], ["H", 0.0, 0.3333, 0.2649], ["O", 0.6273, 0.0867, 0.7862], ["Al", 0.4973, 0.805, 0.6745], ["Al", 0.6786, 0.2904, 0.7928], ["Nb", 0.4666, 0.9745, 0.8153], ["Al", 0.1614, 0.1917, 0.6771], ["O", 0.5465, 0.0044, 0.6554], ["O", 0.714, 0.4568, 0.815], ["O", 0.2089, 0.5205, 0.8677], ["O", 0.151, 0.0517, 0.7033], ["O", 0.0477, 0.2643, 0.8519], ["O", 0.1446, 0.3206, 0.6506], ["Al", 0.6472, 0.3452, 0.7217], ["O", 0.4626, 0.7764, 0.9063], ["O", 0.9915, 0.3014, 0.9148], ["Nb", 0.836, 0.8261, 0.7476], ["Al", 0.8348, 0.3103, 0.934], ["Al", 0.2271, 0.3962, 0.8376], ["O", 0.3689, 0.5608, 0.7527], ["O", 0.8887, 0.0592, 0.753], ["Nb", 0.052, 0.8021, 0.8035], ["O", 0.6603, 0.8428, 0.7658], ["O", 0.6386, 0.8102, 0.9634], ["O", 0.063, 0.7475, 0.7039], ["O", 0.3386, 0.0706, 0.9117], ["O", 0.531, 0.509, 0.6522], ["Al", 0.6796, 0.1856, 0.6708], ["O", 0.0211, 0.2225, 0.6982], ["O", 0.349, 0.6716, 0.9642], ["O", 0.6564, 0.1775, 0.9153], ["O", 0.8391, 0.8122, 0.7047], ["O", 0.6686, 0.6686, 0.9176], ["Nb", 0.2655, 0.683, 0.8918], ["O", 0.1791, 0.5199, 0.6985], ["Al", 0.6905, 0.5947, 0.7981], ["O", 0.0554, 0.8913, 0.9054], ["O", 0.8665, 0.3214, 0.8026], ["O", 0.3318, 0.1746, 0.9627], ["O", 0.3074, 0.3498, 0.8682], ["O", 0.1537, 0.8286, 0.6535], ["O", 0.8664, 0.9956, 0.9192], ["Al", 0.0052, 0.1704, 0.9404], ["O", 0.4836, 0.3503, 0.9173], ["Nb", 0.185, 0.7013, 0.6849], ["Al", 0.1545, 0.3411, 0.8921], ["Al", 0.1789, 0.9204, 0.8732], ["O", 0.7885, 0.2931, 0.8577], ["O", 0.5601, 0.0156, 0.8522], ["O", 0.854, 0.1824, 0.962], ["O", 0.6769, 0.3607, 0.7591], ["Al", 0.0202, 0.8756, 0.6837], ["O", 0.865, 0.6732, 0.9616], ["O", 0.1679, 0.3185, 0.9647], ["Nb", 0.8488, 0.8395, 0.9015], ["Al", 0.6697, 0.4963, 0.9103], ["O", 0.4936, 0.182, 0.8118], ["O", 0.6517, 0.8189, 0.6538], ["O", 0.6228, 0.2987, 0.6523], ["Al", 0.2894, 0.1691, 0.7298], ["O", 0.2845, 0.317, 0.8059], ["O", 0.4417, 0.803, 0.8005], ["O", 0.3233, 0.3596, 0.696], ["O", 0.4581, 0.2271, 0.7108], ["Al", 0.6752, 0.6544, 0.6806], ["Nb", 0.2908, 0.1415, 0.8072], ["Al", 0.0303, 0.3611, 0.6748], ["Al", 0.7503, 0.0252, 0.7791], ["O", 0.9827, 0.4811, 0.9634], ["O", 0.1188, 0.6598, 0.9163], ["O", 0.2015, 0.2616, 0.7469], ["O", 0.0785, 0.0207, 0.8111], ["O", 0.6505, 0.3065, 0.9629], ["O", 0.8413, 0.8934, 0.8633], ["O", 0.8459, 0.2158, 0.6529], ["Al", 0.495, 0.6935, 0.7797], ["O", 0.7255, 0.6373, 0.7582], ["O", 0.0271, 0.0117, 0.6546], ["O", 0.739, 0.2637, 0.7048], ["O", 0.2734, 0.0902, 0.8551], ["O", 0.4766, 0.4941, 0.9641], ["O", 0.046, 0.8016, 0.8452], ["Al", 0.5041, 0.1576, 0.9394], ["O", 0.8289, 0.0556, 0.8161], ["O", 0.1746, 0.2032, 0.917], ["O", 0.7494, 0.5701, 0.875], ["O", 0.1867, 0.479, 0.8059], ["Al", 0.029, 0.4634, 0.7881], ["O", 0.06, 0.3814, 0.7569], ["Al", 0.9701, 0.6133, 0.9411], ["O", 0.032, 0.026, 0.9621], ["Al", 0.349, 0.5254, 0.7121], ["O", 0.3677, 0.8216, 0.6993], ["O", 0.1612, 0.8575, 0.9613], ["O", 0.0267, 0.5096, 0.6543], ["Al", 0.6267, 0.1656, 0.8768], ["O", 0.8417, 0.7758, 0.8072], ["Al", 0.4774, 0.35, 0.6787], ["Al", 0.8865, 0.2321, 0.8351], ["O", 0.5157, 0.6724, 0.6975], ["O", 0.03, 0.6279, 0.7904], ["O", 0.3398, 0.6964, 0.651], ["Al", 0.2374, 0.4029, 0.7736], ["O", 0.8376, 0.7018, 0.6551], ["O", 0.3235, 0.4927, 0.919], ["O", 0.2651, 0.9211, 0.806], ["O", 0.4852, 0.0133, 0.9627], ["Al", 0.0236, 0.2217, 0.7372], ["Al", 0.7184, 0.4241, 0.8534], ["Al", 0.3756, 0.2351, 0.8834], ["O", 0.6422, 0.4874, 0.6991], ["Al", 0.9014, 0.9441, 0.8268], ["O", 0.5305, 0.5914, 0.8044], ["Al", 0.3302, 0.3432, 0.9412], ["Al", 0.1801, 0.0114, 0.9384], ["O", 0.3084, 0.1191, 0.7671], ["Nb", 0.4874, 0.6695, 0.9372], ["O", 0.8209, 0.4701, 0.9207], ["O", 0.0129, 0.8598, 0.7611], ["O", 0.3284, 0.207, 0.6535], ["O", 0.553, 0.2788, 0.8687], ["O", 0.2806, 0.8299, 0.8682]]}, "structure_after_r2scan": {"lattice_angstrom": [[9.228, 5.328, 0.0], [-9.228, 5.328, 0.0], [0.0, 0.0, 44.44]], "sites_fractional": [["Si", 0.0024, 0.5014, 0.6171], ["Si", 0.1649, 0.8333, 0.6168], ["Si", 0.0024, 0.0004, 0.6171], ["Si", 0.1645, 0.3312, 0.6144], ["Si", 0.3327, 0.6689, 0.6148], ["Si", 0.332, 0.1717, 0.6171], ["Si", 0.5047, 0.5017, 0.6161], ["Si", 0.6652, 0.831, 0.6174], ["Si", 0.5062, 0.9991, 0.6178], ["Si", 0.6579, 0.3289, 0.6165], ["Si", 0.8339, 0.6715, 0.6184], ["Si", 0.837, 0.1743, 0.6161], ["C", 0.1654, 0.6679, 0.6021], ["C", 0.3364, 0.0021, 0.6053], ["C", 0.1655, 0.1654, 0.6015], ["C", 0.3345, 0.5006, 0.6032], ["C", 0.5015, 0.834, 0.602], ["C", 0.4978, 0.3337, 0.6015], ["C", 0.6689, 0.6688, 0.6023], ["C", 0.8338, 0.002, 0.6047], ["C", 0.6671, 0.1669, 0.6023], ["C", 0.8315, 0.4999, 0.6053], ["C", 1.0, 0.834, 0.6025], ["C", 0.0012, 0.3369, 0.6013], ["Si", 0.1659, 0.6667, 0.5598], ["Si", 0.3342, 0.0005, 0.5609], ["Si", 0.1664, 0.1659, 0.5596], ["Si", 0.3338, 0.5, 0.5601], ["Si", 0.5007, 0.8339, 0.5598], ["Si", 0.4994, 0.3332, 0.5597], ["Si", 0.6673, 0.6671, 0.5601], ["Si", 0.8333, 0.0002, 0.5608], ["Si", 0.6664, 0.1663, 0.56], ["Si", 0.8329, 0.5001, 0.561], ["Si", 0.9996, 0.8332, 0.5602], ["Si", 0.9998, 0.334, 0.5594], ["C", 0.1667, 0.5, 0.546], ["C", 0.3333, 0.8333, 0.546], ["C", 0.1667, 1.0, 0.546], ["C", 0.3333, 0.3333, 0.546], ["C", 0.5, 0.6667, 0.546], ["C", 0.5, 0.1667, 0.546], ["C", 0.6667, 0.5, 0.546], ["C", 0.8333, 0.8333, 0.546], ["C", 0.6667, 1.0, 0.546], ["C", 0.8333, 0.3333, 0.546], ["C", 0.0, 0.6667, 0.546], ["C", 0.0, 0.1667, 0.546], ["Si", 0.1667, 0.5, 0.5033], ["Si", 0.3333, 0.8333, 0.5033], ["Si", 0.1667, 1.0, 0.5033], ["Si", 0.3333, 0.3333, 0.5033], ["Si", 0.5, 0.6667, 0.5033], ["Si", 0.5, 0.1667, 0.5033], ["Si", 0.6667, 0.5, 0.5033], ["Si", 0.8333, 0.8333, 0.5033], ["Si", 0.6667, 1.0, 0.5033], ["Si", 0.8333, 0.3333, 0.5033], ["Si", 0.0, 0.6667, 0.5033], ["Si", 0.0, 0.1667, 0.5033], ["C", 0.1667, 0.6667, 0.4891], ["C", 0.3333, 0.0, 0.4891], ["C", 0.1667, 0.1667, 0.4891], ["C", 0.3333, 0.5, 0.4891], ["C", 0.5, 0.8333, 0.4891], ["C", 0.5, 0.3333, 0.4891], ["C", 0.6667, 0.6667, 0.4891], ["C", 0.8333, 0.0, 0.4891], ["C", 0.6667, 0.1667, 0.4891], ["C", 0.8333, 0.5, 0.4891], ["C", 0.0, 0.8333, 0.4891], ["C", 0.0, 0.3333, 0.4891], ["Si", 0.1667, 0.6667, 0.4467], ["Si", 0.3333, 0.0, 0.4467], ["Si", 0.1667, 0.1667, 0.4467], ["Si", 0.3333, 0.5, 0.4467], ["Si", 0.5, 0.8333, 0.4467], ["Si", 0.5, 0.3333, 0.4467], ["Si", 0.6667, 0.6667, 0.4467], ["Si", 0.8333, 0.0, 0.4467], ["Si", 0.6667, 0.1667, 0.4467], ["Si", 0.8333, 0.5, 0.4467], ["Si", 0.0, 0.8333, 0.4467], ["Si", 0.0, 0.3333, 0.4467], ["C", 1.0, 0.5, 0.4326], ["C", 0.1667, 0.8333, 0.4326], ["C", 0.0, 0.0, 0.4326], ["C", 0.1667, 0.3333, 0.4326], ["C", 0.3333, 0.6667, 0.4326], ["C", 0.3333, 0.1667, 0.4326], ["C", 0.5, 0.5, 0.4326], ["C", 0.6667, 0.8333, 0.4326], ["C", 0.5, 1.0, 0.4326], ["C", 0.6667, 0.3333, 0.4326], ["C", 0.8333, 0.6667, 0.4326], ["C", 0.8333, 0.1667, 0.4326], ["Si", 1.0, 0.5, 0.39], ["Si", 0.1667, 0.8333, 0.39], ["Si", 0.0, 0.0, 0.39], ["Si", 0.1667, 0.3333, 0.39], ["Si", 0.3333, 0.6667, 0.39], ["Si", 0.3333, 0.1667, 0.39], ["Si", 0.5, 0.5, 0.39], ["Si", 0.6667, 0.8333, 0.39], ["Si", 0.5, 1.0, 0.39], ["Si", 0.6667, 0.3333, 0.39], ["Si", 0.8333, 0.6667, 0.39], ["Si", 0.8333, 0.1667, 0.39], ["C", 0.1667, 0.6667, 0.3758], ["C", 0.3333, 0.0, 0.3758], ["C", 0.1667, 0.1667, 0.3758], ["C", 0.3333, 0.5, 0.3758], ["C", 0.5, 0.8333, 0.3758], ["C", 0.5, 0.3333, 0.3758], ["C", 0.6667, 0.6667, 0.3758], ["C", 0.8333, 0.0, 0.3758], ["C", 0.6667, 0.1667, 0.3758], ["C", 0.8333, 0.5, 0.3758], ["C", 0.0, 0.8333, 0.3758], ["C", 0.0, 0.3333, 0.3758], ["H", 0.1667, 0.6667, 0.3518], ["H", 0.3333, 0.0, 0.3518], ["H", 0.1667, 0.1667, 0.3518], ["H", 0.3333, 0.5, 0.3518], ["H", 0.5, 0.8333, 0.3518], ["H", 0.5, 0.3333, 0.3518], ["H", 0.6667, 0.6667, 0.3518], ["H", 0.8333, 0.0, 0.3518], ["H", 0.6667, 0.1667, 0.3518], ["H", 0.8333, 0.5, 0.3518], ["H", 0.0, 0.8333, 0.3518], ["H", 0.0, 0.3333, 0.3518], ["Si", 0.9961, 0.4929, 0.0004], ["Si", 0.1668, 0.8373, 0.9985], ["Si", 0.004, 0.0, 0.9997], ["Si", 0.1663, 0.3308, 0.0015], ["Si", 0.3334, 0.6666, 0.0011], ["Si", 0.3319, 0.1658, 0.0012], ["Si", 0.4974, 0.4975, 0.001], ["Si", 0.663, 0.8296, 0.9999], ["Si", 0.4971, 0.0006, 0.9989], ["Si", 0.6641, 0.3275, 0.9994], ["Si", 0.8388, 0.6662, 0.9983], ["Si", 0.8334, 0.166, 0.9998], ["C", 0.1643, 0.6662, 0.0124], ["C", 0.3318, 0.9998, 0.0144], ["C", 0.1667, 0.1653, 0.0153], ["C", 0.3321, 0.4992, 0.015], ["C", 0.4995, 0.8345, 0.0141], ["C", 0.4996, 0.3321, 0.014], ["C", 0.6684, 0.6644, 0.0128], ["C", 0.8334, 0.9978, 0.0124], ["C", 0.667, 0.164, 0.0141], ["C", 0.8308, 0.4968, 0.0136], ["C", 0.9999, 0.8331, 0.0139], ["C", 0.9998, 0.3307, 0.0147], ["Si", 0.1661, 0.667, 0.056], ["Si", 0.3327, 0.9997, 0.0565], ["Si", 0.1666, 0.1659, 0.0571], ["Si", 0.3329, 0.4997, 0.057], ["Si", 0.5001, 0.8341, 0.0565], ["Si", 0.5001, 0.333, 0.0566], ["Si", 0.6674, 0.6661, 0.0561], ["Si", 0.8332, 0.9995, 0.056], ["Si", 0.6669, 0.166, 0.0563], ["Si", 0.8324, 0.4993, 0.0562], ["Si", 0.0, 0.8334, 0.0563], ["Si", 0.9997, 0.3328, 0.0569], ["C", 0.1667, 0.5, 0.0707], ["C", 0.3333, 0.8333, 0.0707], ["C", 0.1667, 1.0, 0.0707], ["C", 0.3333, 0.3333, 0.0707], ["C", 0.5, 0.6667, 0.0707], ["C", 0.5, 0.1667, 0.0707], ["C", 0.6667, 0.5, 0.0707], ["C", 0.8333, 0.8333, 0.0707], ["C", 0.6667, 1.0, 0.0707], ["C", 0.8333, 0.3333, 0.0707], ["C", 0.0, 0.6667, 0.0707], ["C", 0.0, 0.1667, 0.0707], ["Si", 0.1667, 0.5, 0.1133], ["Si", 0.3333, 0.8333, 0.1133], ["Si", 0.1667, 1.0, 0.1133], ["Si", 0.3333, 0.3333, 0.1133], ["Si", 0.5, 0.6667, 0.1133], ["Si", 0.5, 0.1667, 0.1133], ["Si", 0.6667, 0.5, 0.1133], ["Si", 0.8333, 0.8333, 0.1133], ["Si", 0.6667, 1.0, 0.1133], ["Si", 0.8333, 0.3333, 0.1133], ["Si", 0.0, 0.6667, 0.1133], ["Si", 0.0, 0.1667, 0.1133], ["C", 0.1667, 0.6667, 0.1275], ["C", 0.3333, 0.0, 0.1275], ["C", 0.1667, 0.1667, 0.1275], ["C", 0.3333, 0.5, 0.1275], ["C", 0.5, 0.8333, 0.1275], ["C", 0.5, 0.3333, 0.1275], ["C", 0.6667, 0.6667, 0.1275], ["C", 0.8333, 0.0, 0.1275], ["C", 0.6667, 0.1667, 0.1275], ["C", 0.8333, 0.5, 0.1275], ["C", 0.0, 0.8333, 0.1275], ["C", 0.0, 0.3333, 0.1275], ["Si", 0.1667, 0.6667, 0.17], ["Si", 0.3333, 0.0, 0.17], ["Si", 0.1667, 0.1667, 0.17], ["Si", 0.3333, 0.5, 0.17], ["Si", 0.5, 0.8333, 0.17], ["Si", 0.5, 0.3333, 0.17], ["Si", 0.6667, 0.6667, 0.17], ["Si", 0.8333, 0.0, 0.17], ["Si", 0.6667, 0.1667, 0.17], ["Si", 0.8333, 0.5, 0.17], ["Si", 0.0, 0.8333, 0.17], ["Si", 0.0, 0.3333, 0.17], ["C", 1.0, 0.5, 0.184], ["C", 0.1667, 0.8333, 0.184], ["C", 0.0, 0.0, 0.184], ["C", 0.1667, 0.3333, 0.184], ["C", 0.3333, 0.6667, 0.184], ["C", 0.3333, 0.1667, 0.184], ["C", 0.5, 0.5, 0.184], ["C", 0.6667, 0.8333, 0.184], ["C", 0.5, 1.0, 0.184], ["C", 0.6667, 0.3333, 0.184], ["C", 0.8333, 0.6667, 0.184], ["C", 0.8333, 0.1667, 0.184], ["Si", 1.0, 0.5, 0.2266], ["Si", 0.1667, 0.8333, 0.2266], ["Si", 0.0, 0.0, 0.2266], ["Si", 0.1667, 0.3333, 0.2266], ["Si", 0.3333, 0.6667, 0.2266], ["Si", 0.3333, 0.1667, 0.2266], ["Si", 0.5, 0.5, 0.2266], ["Si", 0.6667, 0.8333, 0.2266], ["Si", 0.5, 1.0, 0.2266], ["Si", 0.6667, 0.3333, 0.2266], ["Si", 0.8333, 0.6667, 0.2266], ["Si", 0.8333, 0.1667, 0.2266], ["C", 0.1667, 0.6667, 0.2408], ["C", 0.3333, 0.0, 0.2408], ["C", 0.1667, 0.1667, 0.2408], ["C", 0.3333, 0.5, 0.2408], ["C", 0.5, 0.8333, 0.2408], ["C", 0.5, 0.3333, 0.2408], ["C", 0.6667, 0.6667, 0.2408], ["C", 0.8333, 0.0, 0.2408], ["C", 0.6667, 0.1667, 0.2408], ["C", 0.8333, 0.5, 0.2408], ["C", 0.0, 0.8333, 0.2408], ["C", 0.0, 0.3333, 0.2408], ["H", 0.1667, 0.6667, 0.2649], ["H", 0.3333, 0.0, 0.2649], ["H", 0.1667, 0.1667, 0.2649], ["H", 0.3333, 0.5, 0.2649], ["H", 0.5, 0.8333, 0.2649], ["H", 0.5, 0.3333, 0.2649], ["H", 0.6667, 0.6667, 0.2649], ["H", 0.8333, 0.0, 0.2649], ["H", 0.6667, 0.1667, 0.2649], ["H", 0.8333, 0.5, 0.2649], ["H", 0.0, 0.8333, 0.2649], ["H", 0.0, 0.3333, 0.2649], ["O", 0.6116, 0.0492, 0.7866], ["Al", 0.4913, 0.7935, 0.675], ["Al", 0.66, 0.25, 0.7923], ["Nb", 0.4508, 0.9372, 0.8163], ["Al", 0.1551, 0.1769, 0.6768], ["O", 0.5422, 0.9978, 0.6553], ["O", 0.6959, 0.4146, 0.8143], ["O", 0.1968, 0.4942, 0.8675], ["O", 0.14, 0.0306, 0.7026], ["O", 0.0333, 0.236, 0.8522], ["O", 0.1386, 0.3094, 0.6507], ["Al", 0.6334, 0.3255, 0.7219], ["O", 0.4593, 0.7643, 0.9063], ["O", 0.9865, 0.2911, 0.9149], ["Nb", 0.826, 0.7956, 0.7476], ["Al", 0.8291, 0.3025, 0.9344], ["Al", 0.2134, 0.3637, 0.8372], ["O", 0.3571, 0.5326, 0.7526], ["O", 0.8769, 0.0293, 0.7529], ["Nb", 0.0345, 0.762, 0.805], ["O", 0.6521, 0.8095, 0.7671], ["O", 0.6404, 0.8058, 0.9632], ["O", 0.0522, 0.729, 0.7033], ["O", 0.3335, 0.0601, 0.9129], ["O", 0.5284, 0.5003, 0.6525], ["Al", 0.6745, 0.1773, 0.6704], ["O", 0.0138, 0.2058, 0.6979], ["O", 0.3494, 0.6665, 0.9643], ["O", 0.6518, 0.1679, 0.9158], ["O", 0.828, 0.7912, 0.7047], ["O", 0.6686, 0.6576, 0.9173], ["Nb", 0.2595, 0.6559, 0.8926], ["O", 0.1711, 0.506, 0.699], ["Al", 0.6752, 0.5541, 0.7975], ["O", 0.05, 0.8745, 0.9066], ["O", 0.8507, 0.2811, 0.8019], ["O", 0.3302, 0.1707, 0.9631], ["O", 0.294, 0.3217, 0.8682], ["O", 0.1462, 0.8191, 0.6537], ["O", 0.8614, 0.9924, 0.9197], ["Al", 0.0034, 0.166, 0.9414], ["O", 0.4792, 0.336, 0.9172], ["Nb", 0.1781, 0.6873, 0.6847], ["Al", 0.1405, 0.3184, 0.8912], ["Al", 0.1633, 0.8873, 0.8732], ["O", 0.77, 0.2561, 0.8572], ["O", 0.5473, 0.9811, 0.8528], ["O", 0.8523, 0.1778, 0.9625], ["O", 0.6524, 0.3246, 0.7595], ["Al", 0.0091, 0.8549, 0.6813], ["O", 0.866, 0.6703, 0.9616], ["O", 0.1663, 0.3141, 0.9648], ["Nb", 0.8476, 0.8339, 0.9045], ["Al", 0.6633, 0.4825, 0.9092], ["O", 0.4751, 0.1411, 0.8117], ["O", 0.6455, 0.8098, 0.6542], ["O", 0.618, 0.2913, 0.6525], ["Al", 0.2764, 0.1352, 0.7301], ["O", 0.266, 0.2774, 0.8058], ["O", 0.4323, 0.7682, 0.8016], ["O", 0.3153, 0.3479, 0.6954], ["O", 0.4453, 0.209, 0.7107], ["Al", 0.6671, 0.6398, 0.6807], ["Nb", 0.2717, 0.1022, 0.8073], ["Al", 0.0242, 0.3475, 0.6748], ["Al", 0.7389, 0.9928, 0.7795], ["O", 0.9781, 0.4746, 0.9637], ["O", 0.1182, 0.6448, 0.917], ["O", 0.1914, 0.23, 0.7467], ["O", 0.0603, 0.9794, 0.8118], ["O", 0.6513, 0.3032, 0.9629], ["O", 0.8371, 0.8681, 0.8651], ["O", 0.8423, 0.2102, 0.653], ["Al", 0.4841, 0.6602, 0.78], ["O", 0.7169, 0.6065, 0.7581], ["O", 0.0217, 0.0026, 0.6541], ["O", 0.7292, 0.2486, 0.7051], ["O", 0.254, 0.058, 0.8555], ["O", 0.4745, 0.4886, 0.9638], ["O", 0.0304, 0.7624, 0.8465], ["Al", 0.501, 0.155, 0.9399], ["O", 0.8147, 0.0183, 0.8167], ["O", 0.1686, 0.1923, 0.9177], ["O", 0.7208, 0.5297, 0.8724], ["O", 0.1746, 0.4456, 0.8055], ["Al", 0.0138, 0.4257, 0.7881], ["O", 0.0485, 0.3479, 0.7568], ["Al", 0.9674, 0.6059, 0.9411], ["O", 0.0287, 0.0197, 0.9624], ["Al", 0.3407, 0.5102, 0.7118], ["O", 0.3603, 0.8084, 0.6999], ["O", 0.161, 0.8527, 0.9619], ["O", 0.0252, 0.5012, 0.6545], ["Al", 0.6113, 0.1318, 0.8778], ["O", 0.8246, 0.7335, 0.8089], ["Al", 0.4679, 0.3367, 0.6787], ["Al", 0.8696, 0.1956, 0.8352], ["O", 0.5079, 0.6592, 0.6978], ["O", 0.0108, 0.5878, 0.7915], ["O", 0.335, 0.6887, 0.6513], ["Al", 0.2267, 0.3712, 0.7732], ["O", 0.8359, 0.6957, 0.6553], ["O", 0.3226, 0.4865, 0.9186], ["O", 0.2478, 0.8824, 0.8071], ["O", 0.484, 0.0109, 0.9632], ["Al", 0.0136, 0.191, 0.7367], ["Al", 0.6947, 0.3824, 0.8528], ["Al", 0.3623, 0.2075, 0.8837], ["O", 0.6318, 0.4709, 0.6997], ["Al", 0.8836, 0.9037, 0.8275], ["O", 0.5141, 0.5497, 0.8032], ["Al", 0.3275, 0.3373, 0.9408], ["Al", 0.1783, 0.0037, 0.9393], ["O", 0.2889, 0.0778, 0.7671], ["Nb", 0.4877, 0.6641, 0.938], ["O", 0.819, 0.4648, 0.9204], ["O", 0.9991, 0.8264, 0.7622], ["O", 0.3231, 0.1966, 0.6534], ["O", 0.5318, 0.2378, 0.8683], ["O", 0.2715, 0.8031, 0.8688]]}, "definitions": "The barrier for holes is the channel's valence edge less the insulator's, and that for electrons is the insulator's conduction edge less the channel's. By our own rule, the glass's valence edge passes over one filled level for every 20 anions, which in oxides usually puts it 0.2 to 0.7 eV under the highest, and with nitrogen can put it further. Its conduction edge passes over up to as many empty levels that are spread over fewer than ten atoms.", "run_times": ["r²SCAN and HSE06 on the channel's crystal (8 atoms): 8 s on 16 vCPUs (Intel Xeon).", "melt, quench and vibrations of the glass with PET-MAD, 6 runs (119 atoms): 934 to 1,156 s each on 4 vCPUs (Intel Xeon).", "r²SCAN relaxation of the glass in the DFT code, 6 runs (119 atoms): 106 to 622 s each on 16 vCPUs (AMD EPYC, Intel Xeon).", "levels of the glass in the DFT code, once with HSE06 and twice with dielectric-dependent PBE0, 6 runs (119 atoms): 239 to 442 s each on 16 vCPUs (AMD EPYC, Intel Xeon).", "melt and quench of the insulator on the channel with PET-MAD, 10 runs (288 atoms): 848 to 2,480 s each on 16 vCPUs (AMD EPYC, Intel Xeon).", "r²SCAN relaxation of the stack in the DFT code, 10 runs (384 atoms): 169 to 578 s each on 16 vCPUs (Intel Xeon)."]}